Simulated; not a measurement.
{"series": "Ions by the loss of F from MF4(OH2), in the gas", "what_changes": "the central atom, M", "about": "These values are gathered from the members' own records, and the series may have further members that aren't given here. A pair of members is compared in the methods that have both. The methods disagree on it if two put it in opposite orders, each by more than any stated margin, and it's otherwise too close to tell if one is within that margin. Signs are counted likewise. A percentage is null where the mean size is within the margin. Agreement between methods doesn't show that they're right.", "quantities": [{"quantity": "the threshold at 0 K of dissociative attachment, with the electron on what is lost, in eV"}, {"quantity": "the threshold at 0 K of dissociative ionisation, in eV", "methods_and_checks": ["A threshold is the least energy that an electron has to bring for the parts at rest, with no barrier or resonance calculated, and a negative one means that the step gives out energy. Single points in PySCF, in a triple-zeta basis with diffuse functions (quadruple zeta for CCSD(T)), on ωB97X-D3(BJ) structures, with a shared spin–orbit shift and, unless the value is vertical, zero-point energy. A member may never have been made. Each ion has the lowest form that any start reached. Other isomers weren't searched for, and may lie lower. The check that follows covers only the members that are marked as within it. On 16 measured thresholds of dissociative ionisation (of halomethanes, three hydrides and three carbonyls), ωB97M-V is off by a mean of 0.25 eV (2.1%), which passes the limit of 3% that was set beforehand, as do its trends."], "members": [{"member": "e⁻ + TiF4(OH2) → TiF3(OH2)⁺ + F + 2 e⁻", "ωB97M-V": 12.93, "PBE0-D3(BJ)": 12.82, "r²SCAN-D4": 12.98, "B2GP-PLYP-D3(BJ)": 12.92, "CCSD(T)": 13.01}, {"member": "e⁻ + ZrF4(OH2) → ZrF3(OH2)⁺ + F + 2 e⁻", "ωB97M-V": 12.97, "PBE0-D3(BJ)": 12.83, "r²SCAN-D4": 12.97, "B2GP-PLYP-D3(BJ)": 12.98, "CCSD(T)": 13.05}, {"member": "e⁻ + HfF4(OH2) → HfF3(OH2)⁺ + F + 2 e⁻", "ωB97M-V": 13.12, "PBE0-D3(BJ)": 12.97, "r²SCAN-D4": 13.14, "B2GP-PLYP-D3(BJ)": 13.13, "CCSD(T)": 13.18}, {"member": "e⁻ + GeF4(OH2) → GeF3(OH2)⁺ + F + 2 e⁻", "ωB97M-V": 12.9, "PBE0-D3(BJ)": 12.78, "r²SCAN-D4": 12.95, "B2GP-PLYP-D3(BJ)": 12.87, "CCSD(T)": 12.96}, {"member": "e⁻ + SnF4(OH2) → SnF3(OH2)⁺ + F + 2 e⁻", "ωB97M-V": 12.97, "PBE0-D3(BJ)": 12.84, "r²SCAN-D4": 13.02, "B2GP-PLYP-D3(BJ)": 12.95, "CCSD(T)": 13.04}], "agreement": {"margin": 0.05, "all methods": {"on_each_member's_sign": {"agree": 5, "disagree": 0}, "on_each_pair's_order": {"agree": 5, "disagree": 0, "too_close_to_tell": 5}}, "PBE0-D3(BJ) against ωB97M-V": {"on_each_member's_sign": {"agree": 5, "disagree": 0}, "on_each_pair's_order": {"agree": 5, "disagree": 0, "too_close_to_tell": 5}, "mean_difference": -0.13, "mean_absolute_difference_as_percent_of_the_mean_size": 1.0, "mean_absolute_difference_in_changes_between_members_as_percent_of_their_mean_size": 20.8}, "r²SCAN-D4 against ωB97M-V": {"on_each_member's_sign": {"agree": 5, "disagree": 0}, "on_each_pair's_order": {"agree": 5, "disagree": 0, "too_close_to_tell": 5}, "mean_difference": 0.034, "mean_absolute_difference_as_percent_of_the_mean_size": 0.3, "mean_absolute_difference_in_changes_between_members_as_percent_of_their_mean_size": 27.1}, "B2GP-PLYP-D3(BJ) against ωB97M-V": {"on_each_member's_sign": {"agree": 5, "disagree": 0}, "on_each_pair's_order": {"disagree": 0, "too_close_to_tell": 4}, "mean_difference": -0.008, "mean_absolute_difference_as_percent_of_the_mean_size": 0.1, "mean_absolute_difference_in_changes_between_members_as_percent_of_their_mean_size": 22.9}, "CCSD(T) against ωB97M-V": {"on_each_member's_sign": {"agree": 5, "disagree": 0}, "on_each_pair's_order": {"disagree": 0, "too_close_to_tell": 4}, "mean_difference": 0.07, "mean_absolute_difference_as_percent_of_the_mean_size": 0.5, "mean_absolute_difference_in_changes_between_members_as_percent_of_their_mean_size": 12.5}}}, {"quantity": "the threshold at 0 K of dissociative attachment, with the electron on what remains, in eV"}]}